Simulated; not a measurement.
{"formula": "Cu6Hg3As4S12", "space_group": "R3", "property": "point defect", "of": {"defect": "Cu on Hg's site"}, "method": {"name": "DD-RSH-CAM supercell at one k-point, with the atoms held where r²SCAN left them after a search in PBEsol, and corrected for its size", "program": "VASP 6.6.1, with our DFT code for the band gap and the permittivities, and pydefect 0.10.1 for the correction"}, "notes": ["Charges from +1 to −3 were calculated, in a supercell of 50 atoms whose images lie 10.1 Å apart. There, at one mean-value k-point, away from Γ, VASP relaxed 16 defect structures with PBEsol, and then, with r²SCAN, the best at each charge that the defect held. A relaxation stops, often at its first step in the second functional, once it is predicted to gain under 4 meV more in the first or 8 meV in the second, and that gain is counted. One that runs out of steps may have up to 50 meV left. The size correction (after Kumagai and Oba) uses a static permittivity of 15.3 to 15.5 by axis, from our DFT code's perturbation theory with r²SCAN. That functional gives this crystal a direct gap of only 0.53 eV, so the permittivity is a rough one, from a coarse k-mesh that avoids the points of high symmetry.", "Where Cu has a partly filled d or f shell, its levels are less sure, since its structures and spins come from semilocal functionals, and a hybrid too can misplace such a shell.", "Only the nearest neighbours are listed, so longer bonds may be left out.", "The remaining notes are on the crystal's structure and ground state.", "r²SCAN puts Cu's and Ag's filled d levels too high, so such a compound's gap is typically 0.6 to 1.1 eV too narrow, and can close."], "caution": "Some of these results are doubtful; see the notes after them.", "values": {"host_band_gap_eV": 1.51, "stable_charges": [0, -1], "transition_levels": [{"charges": "0/-1", "above_valence_band_eV": null, "below_conduction_band_eV": null}]}, "structure": {"cell": {"a": 13.78, "c": 9.332}, "sites": [["Cu", "9b", 0.0347, 0.5964, 0], ["Cu", "9b", 0.0515, 0.1551, 0.6728], ["Hg", "9b", 0.109, 0.3638, 0.9971], ["As", "3a", 0, 0, 0.3093], ["As", "9b", 0.1698, 0.1164, 0.9906], ["S", "9b", 0.0386, 0.6099, 0.754], ["S", "9b", 0.0588, 0.1665, 0.4266], ["S", "9b", 0.11, 0.3448, 0.7197], ["S", "9b", 0.1933, 0.1295, 0.7486]], "relaxed_in": "r²SCAN", "starting_structure": "a measured one from the Crystallography Open Database"}, "ground_state": {"method": "r²SCAN", "program": "our DFT code", "energy_above_hull_meV_per_atom": 29, "magnetic_order": "none"}, "notes_on_the_results": {"notes": ["Those differ slightly, which adds to the error of any difference between the runs, and can by itself fail a check.", "VASP then ran DD-RSH-CAM on four of the defect's structures and on the perfect cell, with the atoms held. Those are the states that were stable in r²SCAN or might become so, with any other spin that lay lowest in PBEsol but that neither of the two could hold, and the hybrid hasn't tested any other charge. The valence-band top is the perfect cell's highest level, moved by r²SCAN's step from its k-point to the true top, and the gap of 1.5 eV is DD-RSH-CAM's by our DFT code. These values leave out spin–orbit coupling, which hardly changes the ground state's gap. DD-RSH-CAM's share of exact exchange falls from 100% at short range to 9% at long range, which is the inverse of the crystal's electronic permittivity, and is half way between at 0.4 Å. In our tests DD-RSH-CAM gives Cu₂O its measured gap, but makes those of CuCl, CuBr and CuI 0.5 to 0.8 eV too wide.", "A carrier is widely spread in the hybrid. In so small a cell its exchange with itself and the size correction then make its level too deep, so that isn't settled. In our tests such acceptors came out 0.15 to 0.35 eV deeper than measured.", "As the Fermi level rises through the gap, the defect's charge goes from 0 to −1. (0/−1) isn't settled, and came out 0.16 eV above the valence-band top and 1.35 eV below the conduction-band bottom. No positive state was found to be stable in the gap.", "Counting from the valence-band top, the study from r²SCAN's energies, in HSE06's gap of 1.2 eV, has (0/−1) shallow, about 0.041 eV from the valence-band top by a hydrogen-like model.", "At a charge of −1, it has 4 S at 2.33 to 2.36 Å, where Hg had 4 S at 2.54 to 2.60 Å. At a charge of 0, with one unpaired electron and 38% of the atoms' spin on two Cu and three S, it has 4 S at 2.32 to 2.36 Å, where Hg had 4 S at 2.54 to 2.60 Å.", "At a charge of 0 a carrier has a wide orbital, which in so small a cell gains up to 0.17 eV too much by exchange with itself, so it may be bound that much less."], "on_the_method": {"known_error": "This sort of defect wasn't checked systematically, but donors' levels deeper than 0.1 eV were 0.4 eV from measured ones on average, and anion vacancies' 0.2 eV."}}, "run_times": {"this_property": ["Our DFT code, r²SCAN DFPT permittivity and Born charges with their ground state (25 atoms, 100 k-points, further k-points of its own for the field's response): 3.4 min on 16 vCPUs (AMD EPYC).", "Our DFT code, RPA@r²SCAN dielectric matrix at one q-point with its ground state (25 atoms, 1 k-point, 2,134 empty bands, 100 eV screening cutoff): 28 s on 16 vCPUs (AMD EPYC).", "Our DFT code, DD-RSH-CAM single point (25 atoms, 28 k-points): 5.5 min on 16 vCPUs (AMD EPYC).", "Our DFT code, DD-RSH-CAM's screened stand-in single point with band energies (25 atoms, 28 k-points, bands at 2 k-points): 6.5 min on 16 vCPUs (AMD EPYC).", "Our DFT code, HSE06 single point with band energies (25 atoms, 28 k-points, bands at 2 k-points): 4.8 min on 16 vCPUs (AMD EPYC).", "Our DFT code, r²SCAN single point with band energies (25 atoms, 54 k-points, bands at 4 k-points): 15 s on 16 vCPUs (AMD EPYC).", "Our DFT code, r²SCAN DFPT permittivity and Born charges with their ground state (25 atoms, 3×3×3 k-mesh): 11 min on 16 vCPUs (AMD EPYC).", "Our DFT code, r²SCAN DFPT Γ-point phonons with their ground state (25 atoms, 3×3×3 k-mesh): 2.9 min on 16 vCPUs (AMD EPYC).", "pydefect, finite-size charge corrections, 20 runs: 2 to 3 s each on 4 vCPUs, summing to 45 s.", "Its runs, timed or not, include those on the perfect crystal, and the semilocal search for the defect's structures."]}}